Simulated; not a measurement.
{"step": "Si2Cl6* → 2 SiCl3*", "covered_by": "iPr-dad*, 1 in the cell, or 0.6 a nm²", "abbreviations": {"iPr-dad": "1,4-diisopropyl-1,4-diazabutadiene, C8H16N2"}, "face": "CoSi(100)", "about": "Part of a network of reactions for the thermal atomic layer deposition of CoSi on itself. The slab was cut from the crystal at rev-vdW-DF2's lattice (a = 4.419 Å), and is 7.5 Å thick, with its lowest 50% of atoms held and Co and Si outermost. In rev-vdW-DF2 it had the lowest surface energy, by only 1 to 3%, of 29 endings of 6 low-index faces that aren't polar, each in its smallest cell, at chemical potentials midway between those of the film's equilibria with its two neighbouring solids. In rev-vdW-DF2's tests of this slab with Cl, CO and an adatom, a finer k-mesh than the energies' moved an energy of adsorption by up to 0.008 eV (0.5%), a wider cell (where the site was the same) by 0.005 eV (0.3%), and more held layers by 0.01 eV (0.7%), where the percentages are of those energies' mean size. The clean slab has no moment in rev-vdW-DF2, but r²SCAN+rVV10 has a magnetic state that is 20 meV an atom lower, which isn't used.", "method": "Plane-wave PAW DFT in our DFT code. rev-vdW-DF2 made the structures and vibrations, from starts that learned potentials proposed, and r²SCAN+rVV10, optB88-vdW and RPBE are single points on those structures. optB88-vdW is close kin to rev-vdW-DF2, so their agreement shows little. RPBE has no dispersion, so it binds large fragments too weakly, to the slab and to each other. A star marks what is adsorbed. Energies are electronic, with no zero-point energy unless they say so. PET-MAD ran with D3 dispersion. The slab is Co64Si64, with its lowest 64 atoms held, in a cell of 1.56 nm² by 25 Å, with a dipole correction. Its k-mesh is 2×2 shifted for structures and 2×2 shifted for energies, which are extrapolated from a Gaussian smearing of 0.2 eV. Each energy had a search for lower electronic states. rev-vdW-DF2's also tested for a magnet, and the other methods have spin only where it found one. In a bond or a structure the slab's atoms are marked (s) and the layer's (l), and z is from the slab's highest atom under the layer alone. Atoms count as bonded within 1.22 times the sum of their covalent radii plus 0.1 Å, and hollows of different stacking aren't told apart. Wavenumbers are with the slab held still, so by the reduced mass the stretch of a bond to one of its atoms is too low, by up to about half where that atom is much the lighter. The layer is held still too, so the stretch of a heavy atom's bond to one of its light atoms can be several times too low. The layer's copies are spectators, and whatever the equation names is added to them. Every structure has that same count, which stay whole on the slab but are arranged anew, and its energy is taken against the layer alone, as its own search arranged it, which needn't be the lowest way. What is added can squeeze the spectators into the rest of a small cell, which can cost more than on a wide face at this coverage. Only a metal atom that is added, bare or in a complex, may bond to spectators, and not if one of its ligands is their like. Any other bond to one counts as another species, and so as another step. Whether such a layer would form, or last at a process's temperature, isn't tested here. Each reactant and product is at its lowest found, in a cell of its own with the whole layer. But Si2Cl6* was sought by landing the free molecule, so a lower form may lie behind a barrier. A path may pass through such a form, and the values still count from the given one.", "the_layer_alone_in_rev-vdW-DF2": {"copies_by_their_bonds": {"C to 1 Co; C to 1 Co and 1 Si; N to 1 Co and 1 Si; N to 1 Si": 1}}, "search": "The learned potential PET-MAD began 18 scans and 40 guesses with the bonds half made, tried tops in 96 further arrangements of the spectators, and refined the lowest. Another search began from a low pose of Si2Cl6* that DFT had relaxed. DFT tried only the lowest few paths, and a lower one may exist. Moves between sites, of the spectators too, are taken to be faster than the step.", "known_errors": ["Against 15 barriers of small molecules on Ru, Rh, Ir and NiAl, derived from measurements (three are those of functionals that match molecular beams, one of them RPBE), the mean absolute error was 0.41 eV (46% of the mean size) in rev-vdW-DF2, 0.50 (55%) in r²SCAN+rVV10, 0.35 (39%) in optB88-vdW and 0.16 (18%) in RPBE. On average rev-vdW-DF2 put the 7 from the gas 0.56 eV (77%) too low, the 5 splittings on the surface 0.29 eV (31%) too low and the 3 recombinations 0.28 eV (22%) too high. In rev-vdW-DF2, 29 differences between them of over 0.2 eV (0.87 on average) were 58% off, and 86% had the right sign. So rev-vdW-DF2 missed our pass mark (0.2 eV and 25%, with differences under 50% off and 85% right in sign). RPBE met it. Trends between faces are barely tested. No measured case had a halogen, a precursor or a large ligand, or was on Mo or a silicide.", "That check is of clean faces. Among spectators only two values were checked, water's binding among O on Ru and CO's barrier to burning among O on Rh (with 0.44 of a layer, against the measured 0.5), and the mean absolute error was 0.18 eV (20% of the mean size) in rev-vdW-DF2, 0.33 (37%) in r²SCAN+rVV10, 0.18 (21%) in optB88-vdW and 0.27 (30%) in RPBE. These are too few for a pass.", "A lower arrangement may exist. A fragment that is no step's reactant has seldom had such a start.", "Of 161 random states and tops on covered faces, a search twice as long from another seed found one lower by over 0.1 eV for 29 (18%), by 1.12 eV at most, and only a higher one for 25. It found one for 1 of the 2 that had none.", "In 14 random cases with no spin in the narrower cells, VASP's r²SCAN+rVV10 gave the saddles' heights over their two ends within 0.008 eV of this program's on average (1.0% of their mean size), and 0.04 eV at worst."], "outcome": "The top is a saddle that was converged on DFT's forces, with a negative curvature along its mode. DFT relaxations from its two sides gave the structures before and after it. Those could stop at 0.05 eV/Å, so either may be a shelf and no true minimum. The saddle's mode hardly changes the reacting Si–Si distance, so it's mainly another motion, such as a turn, a slide or an approach to the slab.", "top_above_the_reactants_eV": {"covered": {"rev-vdW-DF2": 0.17, "r²SCAN+rVV10": 0.28, "optB88-vdW": 0.21, "RPBE": 0.36, "range": "0.19 eV, 75% of their mean size (0.11 eV without RPBE)"}, "clean": {"rev-vdW-DF2": 0.24, "r²SCAN+rVV10": 0.35, "optB88-vdW": 0.3, "RPBE": 0.46}}, "top_above_the_free_molecule_eV": {"covered": {"rev-vdW-DF2": -1.44, "r²SCAN+rVV10": -1.33, "optB88-vdW": -1.6, "RPBE": 0.77, "range": "2.37 eV, 184% of their mean size (0.27 eV without RPBE)", "signs": "differ, but only by RPBE's"}, "clean": {"rev-vdW-DF2": -1.5, "r²SCAN+rVV10": -1.51, "optB88-vdW": -1.47, "RPBE": 0.61}}, "rise_of_the_top_from_the_clean_face_eV": {"rev-vdW-DF2": 0.06, "r²SCAN+rVV10": 0.18, "optB88-vdW": -0.13, "RPBE": 0.16, "range": "0.31 eV, 234% of their mean size (0.31 eV without RPBE)", "signs": "differ"}, "entrance": "PET-MAD pressed the molecule through the layer onto the slab and lifted it off in several ways, and DFT relaxed only the highest point of the lowest one or two, with the height of its centre held and springs that keep its bonds from stretching far, which can raise it. A point whose layer then moved by over 0.8 Å is passed over, so the easiest way in may be lower. It lay 6.9 Å from the slab, and at -0.14 eV against the free molecule in rev-vdW-DF2. So no clear barrier over the gas was seen, but the potential may hide one further in. The layer moved by up to 0.3 Å in that relaxation, so a point further in may lie higher.", "rates": {"about": "By transition-state theory, at kT/h over the highest in free energy of the top and the two sides, with no tunnelling, diffusion or count of equivalent paths. Where two fragments meet, a constant is per site, and is to be multiplied by both coverages. The adsorbate's atoms vibrate harmonically on a rigid slab, with imaginary modes and those under 50 cm⁻¹ raised to that, which understates the entropy of what is loosely bound. They leave out the layer's own vibrations and the entropy of its arrangements. The products apart have no energy here, so no rise to them is counted.", "°C": [200, 300, 400], "forward": {"rev-vdW-DF2_zero_point_change_to_the_top_eV": -0.04, "rev-vdW-DF2_prefactor_over_the_top_at_300_°C_per_s": "1.1e+13", "log10_rate_constant_per_s": {"rev-vdW-DF2": [11.6, 11.9, 12.1], "r²SCAN+rVV10": [10.4, 10.9, 11.3], "optB88-vdW": [11.2, 11.6, 11.8], "RPBE": [9.6, 10.2, 10.7], "range": [2.0, 1.7, 1.4], "range_without_RPBE": [1.2, 1.0, 0.8]}}, "from_the_gas": {"about": "Of an ideal gas that is trapped at every collision, and then either leaves or takes this step, on 15 sites a nm². It assumes a free way to where the path begins, which may be a ready hole in the layer, so the real chance may be orders of magnitude lower.", "collisions_per_site_and_s_at_10_Pa": [4900.0, 4500.0, 4100.0], "log10_chance_per_collision_if_the_way_in_is_free": {"rev-vdW-DF2": [0.0, 0.0, 0.0], "r²SCAN+rVV10": [0.0, 0.0, 0.0], "optB88-vdW": [0.0, 0.0, 0.0], "RPBE": [-13.2, -11.6, -10.5], "range": [13.2, 11.6, 10.5], "range_without_RPBE": [0.0, 0.0, 0.0]}}}, "in_rev-vdW-DF2": {"apart": {"Si2Cl6*": "Si to 1 Co; Cl to 1 Co (×3)"}, "along_the_path": {"before": {"eV_against_the_top_on_the_structures_mesh": -0.18, "parting_Si2–Si5_Å": 2.43, "bonded": "Si to 1 Co; Cl to 1 Co (×3)"}, "top": {"eV_against_the_top_on_the_structures_mesh": 0.0, "parting_Si2–Si5_Å": 2.56, "bonded": "Si to 1 Co; Cl to 1 Co (×3); Si to 1 Si"}, "after": {"eV_against_the_top_on_the_structures_mesh": -0.71, "parting_Si2–Si5_Å": 3.87, "bonded": "Si to 1 Co; Cl to 1 Co and 1 Si; Si to 1 Si; Cl to 1 Co (×2)"}}, "at_the_top": {"bonds_to_the_slab_Å": {"Si2–Co(s)": [2.26], "Cl3–Co(s)": [2.23], "Si5–Si(s)": [2.86], "Cl7–Co(s)": [2.4], "Cl8–Co(s)": [2.38]}, "own_bonds_Å": {"Cl1–Si2": 2.13, "Si2–Cl4": 2.2, "Si2–Si5": 2.56, "Si5–Cl6": 2.1, "Si5–Cl7": 2.22, "Si5–Cl8": 2.24}, "bader_charge_e": -0.94, "bader_charges_e": {"Cl1": -0.72, "Si2": 1.37, "Cl3": -0.55, "Cl4": -0.66, "Si5": 1.63, "Cl6": -0.71, "Cl7": -0.66, "Cl8": -0.64}, "work_function_eV": {"the_layer_alone": 3.91, "with_it": 4.56}, "wavenumbers_cm-1": "67i 25 56 64 67 76 86 88 98 105 122 130 149 169 193 194 229 253 269 336 337 358 440 475", "moment_of_the_cell_μB": {"the_layer_alone": 0.19, "with_it": 0}, "to_the_nearest_spectators_Å": ["Cl3–H(l) 2.82"], "structure_Å": "Cl1 0.00 0.00 3.63; Si2 1.23 -0.85 2.11; Cl3 -0.72 -2.76 2.14; Cl4 2.97 0.43 2.53; Si5 2.42 -3.08 2.54; Cl6 2.23 -3.14 4.62; Cl7 4.63 -3.06 2.38; Cl8 2.08 -5.27 2.23; Co(s) 1.73 0.07 0.10; Co(s) -1.28 -3.02 0.00; Si(s) 2.75 -2.04 -0.10; Co(s) 4.90 -3.04 0.00; Co(s) 1.78 -6.07 0.01; H(l) -3.29 -1.88 2.91"}}, "notes": ["Some of the clean face's values are from a cell of another width.", "Past the top further bonds part, to give SiCl3* + SiCl2* + Cl*, so the path doesn't end at the equation's products.", "In RPBE the reactant lies above the free molecule at this structure, so barriers and rates from that state mean little there."], "doubts": ["Some of these results are doubtful; see the notes after them."], "notes_on_the_results": {"doubts": ["In rev-vdW-DF2 2 of 6 starts of Si2Cl6* didn't stay as they were. The lowest of those became SiCl2SiCl3* + Cl*, 0.06 eV below the given state, which may be short-lived.", "In rev-vdW-DF2 2 of 5 starts of Si2Cl6* on the clean face didn't stay as they were. The lowest of those became SiCl2SiCl3* + Cl*, 0.03 eV above the given state, which may be short-lived.", "The layer alone has a moment, but r²SCAN+rVV10 would make the whole slab a magnet. So that method ran without spin, and its energy includes rev-vdW-DF2's change with spin, of -0.00 eV."]}, "run_times": ["a search for a fragment's layers with the learned potential PET-MAD (284 atoms): 8,229 s on 16 vCPUs (AMD EPYC).", "anneals by molecular dynamics, and relaxations with a learned potential, and not DFT (154 atoms): 117 s on one shared H100.", "relaxations with a learned potential, and not DFT (154 atoms): 3 s on one shared H100.", "rev-vdW-DF2 relaxation of a slab in our DFT code, 5 runs (154 atoms): 309 to 691 s each on 16 vCPUs (AMD EPYC).", "rev-vdW-DF2 single point on a slab in our DFT code, with a search for lower electronic states, 4 runs (154 to 162 atoms): 78 to 3,207 s each on 16 vCPUs (AMD EPYC, Intel Xeon).", "a search for a fragment's poses with the learned potential PET-MAD (136 atoms): 1,127 s on 16 vCPUs (AMD EPYC).", "a search for a step's saddles with the learned potential PET-MAD, 3 runs (136 to 162 atoms): 1,781 to 4,307 s each on 16 vCPUs (AMD EPYC, Intel Xeon).", "a search for a fragment's poses among spectators with the learned potential PET-MAD (162 atoms): 1,737 s on 16 vCPUs (AMD EPYC).", "rev-vdW-DF2 search for a saddle and its ends in our DFT code, with the learned potential PET-MAD choosing the steps, 2 runs (162 atoms): 2,565 to 3,131 s each on 16 vCPUs (AMD EPYC, Intel Xeon).", "r²SCAN+rVV10 single point on a slab in our DFT code, with a search for lower electronic states, 2 runs (154 to 162 atoms): 317 to 371 s each on 16 vCPUs (Intel Xeon).", "optB88-vdW single point on a slab in our DFT code, with a search for lower electronic states, 2 runs (154 to 162 atoms): 100 to 1,054 s each on 16 vCPUs (Intel Xeon).", "RPBE single point on a slab in our DFT code, with a search for lower electronic states, 2 runs (154 to 162 atoms): 72 to 1,480 s each on 16 vCPUs (Intel Xeon).", "rev-vdW-DF2 force constants of an adsorbate by finite differences in our DFT code, 2 runs (162 atoms): 613 to 660 s each on 16 vCPUs (AMD EPYC)."]}